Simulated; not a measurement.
{"formula": "Sc6TeO12", "space_group": "R-3", "property": "vacancy", "of": {"defect": "Te vacancy", "charge": 0}, "method": {"name": "r²SCAN supercell, relaxed in a fixed cell", "program": "dft", "known_error": "In 25 pure metals the vacancy's energy was 0.3 eV from the measured one on average and up to 1.1 eV off, and five vacancies other than O's in compounds with a gap were 0.2 to 1.1 eV too low; no alloy or metallic compound was checked, and of magnetic compounds only two oxides, whose O vacancies were 0.3 and 0.9 eV too high."}, "notes": ["It is in a supercell of 114 atoms that repeats every 11.1 Å.", "In the compound the chemical potential of Te is at most its element's, and wherever it is lower, the vacancy costs less by as much.", "Only the neutral defect was calculated, though in a crystal with a gap a charged one may cost less.", "The values leave out spin–orbit coupling.", "The remaining notes are on the crystal's structure and ground state.", "The gap in r²SCAN is typically 20 to 30% too narrow, by our tests."], "caution": "Some of these results are doubtful; see the notes after them.", "values": {"formation_energy_with_its_atom_put_in_its_element_eV": 11.14, "the_same_with_no_atom_moved_eV": 14.75, "element_as": "trigonal Te (space group P3_121)", "change_of_net_moment_muB": 0.0}, "structure": {"cell": {"a": 9.253, "c": 8.734}, "sites": [["Sc", "18f", 0.0342, 0.2491, 0.64], ["Te", "3a", 0, 0, 0], ["O", "18f", 0.0252, 0.2182, 0.3959], ["O", "18f", 0.0286, 0.1881, 0.8821]], "relaxed_in": "r²SCAN", "starting_structure": "a calculated one from the Materials Cloud three-dimensional crystals database, as copied in the data set Massive Atomic Diversity"}, "ground_state": {"method": "r²SCAN", "program": "dft", "energy_above_hull_meV_per_atom": 0, "magnetic_order": "none"}, "notes_on_the_results": {"notes": ["Those differ slightly, which adds to the error of any difference between the runs, and can by itself fail a check.", "Relaxing moves the nearest atoms: 6 O by between 0.92 Å inwards and 0.35 Å outwards. That counts only the distance from the site, and the whole move is up to 1.75 Å. The distances that shorten by 0.4 Å or more, to under 3.6 Å, are 2 O–Sc from 2.66 to 2.11 Å, 2 O–O from 2.81 to 1.34 Å, 2 Sc–Sc from 4.00 to 3.60 Å, 2 O–Sc from 3.91 to 3.10 Å, 1 O–Sc from 4.04 to 3.45 Å, 1 O–Sc from 4.92 to 3.45 Å and 4 more, which may include new bonds.", "Some of its spins oppose each other, with up to 0.7 μB on one atom. The crystal's gap in r²SCAN is 4.31 eV, and the vacancy leaves 2.0 electrons in it, about 0.4 eV above the valence band, and 2.0 empty states in it, about 1.3 eV above the valence band. Further filled levels lie up to about 0.2 eV above the valence band.", "Many real oxides, nitrides and halides trap a hole on one or two anions beside a cation's vacancy, and a functional without exact exchange tends to spread it. So such a vacancy's empty levels may lie much deeper in the gap, and nothing here shows that it is a shallow acceptor.", "A learned potential (PET-OMat) gave DFT its first guess. It also pushed the atoms around this vacancy to look for other minima, and the lowest that it reached in that way led DFT to the form that counts. Such a search can miss a still lower one. Six further starting structures for DFT had a new bond or two between the vacancy's anions, or one anion moved into the empty site. Those gave no clearly lower form. Also relaxed: the same site from a starting structure with bonded anions, 0.10 eV higher (its largest move is O's 1.55 Å, its shortest new contact is O–O at 1.32 Å and its highest filled level lies about 1.1 eV above the valence band); the same site from a starting structure with bonded anions, 0.13 eV higher (its largest move is O's 1.25 Å, its shortest new contact is O–O at 1.34 Å and its highest filled level lies about 0.8 eV above the valence band); the same site from a starting structure with an anion in the empty site, 0.21 eV higher (its largest move is O's 1.59 Å, its shortest new contact is O–O at 1.35 Å and its highest filled level lies about 0.7 eV above the valence band); the same site from a starting structure with bonded anions, 0.42 eV higher; the same site from a starting structure with bonded anions, 1.66 eV higher; the same site from the undistorted crystal, 2.12 eV higher."]}, "run_times": {"this_property": ["The learned potential PET-OMat, relaxations of a supercell with a vacancy (113 atoms, 1 defect position): 1.9 min on 16 vCPUs (AMD EPYC).", "r²SCAN relaxation in a fixed cell, 13 runs (4 k-points): from 29 s (114 atoms, 5 steps) to 2.2 min (113 atoms, spin-polarised, 12 steps) on 16 vCPUs (AMD EPYC), summing to 17 min.", "r²SCAN single point, 20 runs (113 atoms): from 27 s (4 k-points, spin-polarised) to 1.7 min (12 k-points, spin-polarised) on 16 vCPUs (AMD EPYC), summing to 15 min.", "r²SCAN single point, 2 runs (19 atoms): 9 s (24 k-points) and 18 s (72 k-points) on 4 vCPUs (AMD EPYC).", "r²SCAN single point (113 atoms, 4 k-points, spin-polarised): 3.5 min on 16 vCPUs (AMD EPYC).", "Together these used 10 vCPU-hours.", "Its runs, timed or not, include those on the perfect crystal, but not any shared ones behind its element's energy."]}}